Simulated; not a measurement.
{"formula": "TaN", "space_group": "P-6m2", "property": "dilute substitutional solute", "of": {"solute": "Nb", "on_the_site_of": "Ta"}, "method": {"name": "r²SCAN supercell, relaxed in a fixed cell and corrected for its strain", "program": "dft", "known_error": "In pure non-magnetic metals, plain r²SCAN missed 22 measured heats of solution by 0.13 eV on average and up to 0.5, 32 changes of volume by 0.6 Å³ and up to 3.8, with transition metals' the worst, and 18 bindings with a vacancy by 0.07 eV and up to 0.2, and all three heats at saturation were 0.3 to 0.7 eV too high; no compound was checked."}, "notes": ["One atom of Nb took the place of one of Ta in a supercell of 64 atoms that repeats every 9.7 Å, and the atoms were relaxed in the fixed cell.", "No site between the atoms was calculated. Each relaxation kept its starting symmetry, so a lower form with less would have been missed. Zero-point motion and the entropy of vibrations are left out.", "The values leave out spin–orbit coupling.", "The remaining notes are on the crystal's structure and ground state.", "A real form can lie above another if it is made at high pressure or temperature. DFT can also misrank two forms, as r²SCAN puts rutile above anatase, and hcp Co above bcc."], "caution": "Some of these results are doubtful; see the notes after them.", "structure": {"cell": {"a": 2.936, "c": 2.885}, "sites": [["Ta", "1a", 0, 0, 0], ["N", "1d", "1/3", "2/3", 0.5]], "relaxed_in": "r²SCAN", "starting_structure": "a measured one from the Crystallography Open Database"}, "values": {"replaces": "Ta", "heat_of_solution_from_its_element_eV": -1.6, "chemical_potential_of_the_replaced_atom_for_that_heat_from_its_element_eV": -1.59, "heat_of_solution_at_saturation_eV": 0.12, "change_of_volume_Å3_per_solute_atom": 0.2, "strongest_binding_with_a_neighbouring_vacancy_that_is_not_rare_at_that_chemical_potential_eV": 0.02, "that_vacancy_is_of": "Ta"}, "ground_state": {"method": "r²SCAN", "program": "dft", "energy_above_hull_meV_per_atom": 22, "magnetic_order": "none"}, "notes_on_the_results": {"notes": ["Its heat of solution on Ta is −1.60 eV, counted from bcc Nb (space group Im-3m), so dissolving it gives off heat. That is for the growth of the host that favours the solute most, with a chemical potential, counted from the element at 0 K, of −1.59 eV for Ta, in equilibrium with solid Ta₃N₅ from the Materials Project. At saturation the heat on Ta is 0.12 eV, with chemical potentials, counted from the elements at 0 K, of −0.56 eV for Nb and −0.43 eV for Ta, in equilibrium with solid Ta₂NbN₃ from our own calculations. That heat depends on how stable solid Ta₂NbN₃ really is, for which only a predicted structure was used. The higher that is, the less dissolves there. The other elements' sites weren't calculated, and may be cheaper.", "Relaxing moves the nearest atoms: 6 N by 0.01 Å outwards on average. By the cell's stress and the host's bulk modulus, each atom of Nb would hardly change the crystal's volume, by 0.2 Å³. The Nb has next to no moment.", "Its binding energy with a vacancy of Ta at 2.88 Å is 0.02 eV, which is too little to tell from none. There the Nb, which is on Ta, moves 0.13 Å towards the empty site. With other neighbours it is 0.05 eV for N at 2.23 Å and −0.01 eV for Ta at 2.94 Å. Each is counted from the solute and the vacancy in cells of their own, with every cell corrected for its strain. A lone vacancy takes 2.11 eV on Ta and 4.17 eV on N, in the growth for which the heat of solution is given. A kind that takes over 0.3 eV more than the cheapest is rare, and its binding doesn't count.", "With the vacancy, the cell has a net moment of 1.1 μB, which the real crystal may lack, and the binding energy is that of this magnetic state.", "The remaining notes are on the crystal's structure and ground state.", "The crystal lies 22 meV per atom above another structure of this formula, a measured one (COD 2106407) in space group P-62m."]}, "run_times": {"this_property": ["Choice of a supercell: 3 s on 16 vCPUs (Intel Xeon).", "r²SCAN single point, 3 runs (2 atoms, 6,912 k-points): 11 to 13 s each on 4 vCPUs (Intel Xeon), summing to 36 s.", "r²SCAN single point, 15 runs: from 42 s (64 atoms, 3×3×3 k-mesh, spin-polarised) to 8.6 min (63 atoms, 6×6×6 k-mesh, spin-polarised) on 16 vCPUs (AMD EPYC), summing to 44 min.", "r²SCAN relaxation in a fixed cell, 15 runs (3×3×3 k-mesh): from 36 s (64 atoms, 4 steps) to 2.6 min (63 atoms, spin-polarised, 4 steps) on 16 vCPUs (AMD EPYC), summing to 16 min.", "Together these used 16 vCPU-hours.", "Its runs, timed or not, include those on the perfect crystal, but not any shared ones behind its elements' energies and its competing phases."]}}